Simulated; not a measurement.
{"formula": "RbLi2(NH2)3", "space_group": "Cmcm", "property": "Seebeck coefficient against doping and temperature", "of": {"carriers": "holes"}, "method": {"name": "Boltzmann equation at a constant relaxation time, on r²SCAN's bands with spin–orbit coupling and without rVV10", "program": "The DFT code and BoltzTraP2 26.3.1", "known_error": "In our only tests with gaps over 1 eV in r²SCAN, on three oxides and TiCoSb, whose gaps reach 2.2 eV, it fell short of all 14 measured coefficients, typically by a third."}, "notes": ["BoltzTraP2 interpolated the bands from 143 k-points that symmetry leaves distinct, and misses further points near the edges by about 1 meV.", "Each mass is that of one parabolic band with as many holes and the same conductivity or Seebeck coefficient.", "While one sign of carrier conducts, the coefficient depends on how the relaxation time changes with energy, and not on its length. The second set of values has scattering in proportion to the density of states, which in doped crystals missed measurements by more, nearly always falling short, and sometimes had the wrong sign.", "The highest power factor is sought among the dopings of 10¹⁷ to 10²¹ per cm³ that give the coefficient the carriers' own sign, and leave the Fermi level within 0.5 eV of the gap.", "Doping only moves the Fermi level in the static crystal's bands, which is crude at 10²¹ per cm³. Phonon drag and polarons are left out, and whether the crystal can be so doped or so heated isn't calculated.", "The remaining notes are on the crystal's structure and ground state.", "The gap in r²SCAN+rVV10 is typically 20 to 30% too narrow, by our tests."], "caution": "Some of these results are doubtful; see the notes after them.", "values": {"net_doping_per_cm3": [1e+18, 1e+19, 1e+20, 1e+21], "seebeck_coefficient_microvolt_per_K": {"300 K": [655, 457, 262, 86], "600 K": [723, 524, 327, 133], "900 K": [758, 559, 361, 164]}, "seebeck_coefficient_with_scattering_by_density_of_states_microvolt_per_K": {"300 K": [608, 410, 221, 91], "600 K": [710, 512, 316, 136], "900 K": [748, 550, 352, 156]}, "seebeck_coefficient_by_axis_microvolt_per_K": {"a": {"300 K": [670, 472, 275, 80], "600 K": [739, 541, 343, 157], "900 K": [793, 595, 398, 210]}, "b": {"300 K": [606, 408, 208, -10], "600 K": [664, 465, 267, 89], "900 K": [745, 547, 352, 198]}, "c": {"300 K": [658, 460, 266, 90], "600 K": [726, 527, 329, 133], "900 K": [756, 558, 360, 161]}}, "conductivity_over_relaxation_time_1e18_per_ohm_m_s": {"300 K": [0.014, 0.14, 1.3, 11], "600 K": [0.011, 0.11, 1.1, 9.5], "900 K": [0.0095, 0.095, 0.95, 8.7]}, "conductivity_over_relaxation_time_by_axis_1e18_per_ohm_m_s": {"a": {"300 K": [0.0014, 0.014, 0.14, 1.2], "600 K": [0.0013, 0.013, 0.12, 1.1], "900 K": [0.0012, 0.012, 0.12, 1.2]}, "b": {"300 K": [0.0034, 0.034, 0.31, 1.2], "600 K": [0.0017, 0.017, 0.16, 0.89], "900 K": [0.0012, 0.012, 0.12, 0.94]}, "c": {"300 K": [0.036, 0.36, 3.5, 29], "600 K": [0.03, 0.3, 2.9, 26], "900 K": [0.026, 0.26, 2.6, 24]}}, "fermi_level_below_the_valence_band_top_eV": {"300 K": [-0.14, -0.08, -0.01, 0.08], "600 K": [-0.33, -0.21, -0.09, 0.06], "900 K": [-0.53, -0.35, -0.17, 0.04]}, "conductivity_mass_in_electron_masses": {"300 K": [2.1, 2.1, 2.1, 2.7], "600 K": [2.6, 2.6, 2.6, 3.0], "900 K": [3.0, 3.0, 3.0, 3.2]}, "seebeck_mass_in_electron_masses": {"300 K": [3.5, 3.5, 3.5, 3.0], "600 K": [3.0, 3.0, 2.9, 2.6], "900 K": [2.6, 2.6, 2.6, 2.3]}, "highest_power_factor_over_relaxation_time_1e10_W_per_m_K2_s": {"300 K": 11, "600 K": 18, "900 K": 24}, "doping_at_that_power_factor_per_cm3": {"300 K": 3e+20, "600 K": 6e+20, "900 K": 8e+20}, "seebeck_coefficient_at_that_power_factor_microvolt_per_K": {"300 K": 167, "600 K": 180, "900 K": 180}, "gap_of_these_bands_eV": 2.67}, "structure": {"cell": {"a": 8.504, "b": 10.826, "c": 5.21}, "sites": [["Rb", "4c", 0, 0.2159, 0.25], ["Li", "8e", 0.3544, 0, 0], ["N", "4c", 0, 0.599, 0.25], ["N", "8g", 0.2249, 0.8979, 0.25], ["H", "8g", 0.0927, 0.6589, 0.25], ["H", "8g", 0.1144, 0.9348, 0.25], ["H", "8g", 0.202, 0.8056, 0.25]], "relaxed_in": "r²SCAN+rVV10", "starting_structure": "a calculated one from the Materials Project"}, "ground_state": {"method": "r²SCAN+rVV10", "program": "dft", "energy_above_hull_meV_per_atom": 10, "magnetic_order": "none"}, "notes_on_the_results": {"notes": ["The bands have a gap of 2.67 eV, against a gap of 2.67 eV without spin–orbit coupling.", "Within 0.3 eV of their top, the valence bands have maxima at Γ (one valley) and at the zone-boundary point k = (0, 1, 0) (one valley, 0.21 eV lower). Here k is in the reciprocal axes of the conventional cell. Valleys with a barrier of under 15 meV between them count as one.", "The values without an axis are for grains of all orientations side by side. It can conduct under 5% as well along a and along b as it does at best, so the coefficient there is of little use."]}, "run_times": {"this_property": ["r²SCAN single point (24 atoms, 48 k-points): 9 s on 4 vCPUs (AMD EPYC).", "r²SCAN single point (24 atoms, 180 k-points): 6 s on 16 vCPUs (AMD EPYC).", "r²SCAN single point with band energies (24 atoms, 48 k-points, bands at 67 k-points): 7 s on 16 vCPUs (AMD EPYC).", "r²SCAN single point with band energies (24 atoms, 48 k-points, bands at 4 k-points): 4 s on 4 vCPUs (AMD EPYC).", "r²SCAN+SOC single point with band energies, 3 runs (24 atoms, 48 k-points): from 13 s (bands at 39 k-points) to 31 s (bands at 96 k-points) on 16 vCPUs (Intel Xeon), summing to 62 s.", "BoltzTraP2, band interpolation and Boltzmann transport (24 atoms, 6 bands, 143 irreducible k-points): 4 s on 4 vCPUs (AMD EPYC).", "BoltzTraP2, band interpolation and search for valleys (24 atoms, 6 bands, 143 irreducible k-points): 2 s on 4 vCPUs (AMD EPYC).", "Together these used 21 vCPU-minutes."]}}